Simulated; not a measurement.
{"formula": "Si2As2O7", "space_group": "P-1", "property": "band gap", "method": {"name": "HSE06, without phonons or spin–orbit coupling, but for the values that name the coupling", "program": "dft"}, "notes": ["Coordinates of k are in the reciprocal axes of the conventional cell."], "caution": "The crystal's structure or ground state is in some doubt; see the notes after the results.", "structure": {"cell": {"a": 7.091, "b": 7.02, "c": 12.782, "alpha": 90.11, "beta": 81.1, "gamma": 87.84}, "sites": [["Si", "2i", 0.018, 0.2951, 0.1278], ["Si", "2i", 0.243, 0.158, 0.3832], ["Si", "2i", 0.3636, 0.2855, 0.5977], ["Si", "2i", 0.4081, 0.1748, 0.8114], ["As", "2i", 0.0057, 0.7516, 0.1119], ["As", "2i", 0.1946, 0.7168, 0.6342], ["As", "2i", 0.2403, 0.6908, 0.3345], ["As", "2i", 0.44, 0.247, 0.1522], ["O", "2i", 0.0706, 0.7783, 0.9743], ["O", "2i", 0.0472, 0.2867, 0.3904], ["O", "2i", 0.089, 0.5119, 0.1181], ["O", "2i", 0.1532, 0.7352, 0.7746], ["O", "2i", 0.2135, 0.4623, 0.629], ["O", "2i", 0.1997, 0.9388, 0.3601], ["O", "2i", 0.2063, 0.1648, 0.1434], ["O", "2i", 0.2421, 0.2988, 0.8873], ["O", "2i", 0.3212, 0.1719, 0.4952], ["O", "2i", 0.34, 0.1368, 0.6967], ["O", "2i", 0.4, 0.7013, 0.2117], ["O", "2i", 0.4072, 0.2465, 0.2947], ["O", "2i", 0.4455, 0.9795, 0.8716], ["O", "2i", 0.4159, 0.6448, 0.4196]], "relaxed_in": "r²SCAN+rVV10", "starting_structure": "a calculated one from the Alexandria database"}, "values": {"band_gap_eV": 6.02, "gap_type": "direct", "valence_top_at": "zone-boundary point k = (0.5, 0.5, 0.5)", "conduction_bottom_at": "zone-boundary point k = (0.5, 0.5, 0.5)", "least_direct_gap_eV": 6.02, "band_gap_with_spin_orbit_eV": 6.01}, "ground_state": {"method": "r²SCAN+rVV10", "program": "dft", "energy_above_hull_meV_per_atom": 56, "band_gap_eV": 5.04, "magnetic_order": "none"}, "notes_on_the_results": {"notes": ["The gap with spin–orbit coupling is HSE06's, less the 0.01 eV that the coupling takes from the gap in r²SCAN on this structure.", "The remaining notes are on the crystal's structure and ground state.", "The crystal's relaxation moved far from the starting structure."], "on_the_method": {"known_error": "In our tests on 19 crystals other than halides to which it gave over 6 eV, HSE06 missed the measured gap, mostly an edge of absorption, by 0.65 eV on average, and was usually too narrow."}}, "run_times": {"this_property": ["HSE06 single point with band energies (44 atoms, 12 k-points, bands at 7 k-points): 39 s on 32 vCPUs (Intel Xeon).", "r²SCAN single point, 2 runs (44 atoms): 9 s (16 k-points) and 27 s (72 k-points) on 16 vCPUs (Intel Xeon).", "r²SCAN single point with band energies, 2 runs (44 atoms, 16 k-points): 22 s (bands at 23 k-points) and 62 s (bands at 94 k-points) on 16 vCPUs (Intel Xeon).", "r²SCAN+SOC single point with band energies (44 atoms, 16 k-points, with a search for the band edges over many further k-points): 57 s on 16 vCPUs (Intel Xeon).", "Together these used 68 vCPU-minutes.", "Of these, the runs added for a study of the band edges with spin–orbit coupling (methods run: r²SCAN, r²SCAN+SOC) used 47 vCPU-minutes.", "A calculation may also rest on runs that weren't added for it."]}}